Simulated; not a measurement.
{"formula": "La2SbO", "space_group": "P4/nmm", "property": "relaxed structure and formation energy", "method": {"name": "r²SCAN+rVV10", "program": "dft"}, "notes": ["A learned potential took the relaxation's first steps, and DFT finished it. No distortion of lower symmetry was looked for, except any that an order of spins or orbitals brings, so the crystal may be unstable against one.", "The values with spin–orbit coupling rest on a further run, with no atom moved. All the others leave it out.", "The hull is built from a list of measured and predicted phases of these elements, in the same method. Most of those were relaxed by a learned potential and then loosely by DFT, which in a few left the potential's cell as it was.", "The states at the Fermi level are averaged over about 0.1 eV.", "A label such as La1 counts that element's sites, in the structure's order.", "The formation energy is relative to double hcp La, rhombohedral Sb and O₂ molecules.", "Our list of phases has no other structure of this formula, so none was compared."], "structure": {"origin_choice": 2, "cell": {"a": 4.708, "c": 9.261}, "sites": [["La", "2a", 0.75, 0.25, 0], ["La", "2c", 0.25, 0.25, 0.345], ["Sb", "2c", 0.25, 0.25, 0.7066], ["O", "2c", 0.25, 0.25, 0.0857]], "relaxed_in": "r²SCAN+rVV10", "before_relaxation": {"source": "a calculated one from the Alexandria database", "space_group": "P4/nmm", "origin_choice": 2, "cell": {"a": 4.737, "c": 9.286}, "sites": [["La", "2a", 0.75, 0.25, 0], ["La", "2c", 0.25, 0.25, 0.3442], ["Sb", "2c", 0.25, 0.25, 0.706], ["O", "2c", 0.25, 0.25, 0.0842]]}}, "values": {"formation_energy_eV_per_atom": -2.365, "energy_above_hull_meV_per_atom": 7, "cohesive_energy_eV_per_atom": 5.89, "band_gap_eV": 0.0, "states_at_fermi_level_per_eV_per_atom": 0.53, "unenhanced_sommerfeld_coefficient_mJ_per_K2_per_mol_of_atoms": 1.24, "density_g_per_cm3": 6.72, "volume_Å3_per_atom": 25.66, "magnetic_order": "none", "formation_energy_with_spin_orbit_eV_per_atom": -2.366, "band_gap_with_spin_orbit_eV": 0.0, "states_at_fermi_level_with_spin_orbit_per_eV_per_atom": 0.53, "dimensions_of_bonding": 3, "is_polar": false, "nearest_neighbours_Å": {"La–O": 2.4, "La–Sb": 3.35}, "neighbours": {"La1": "4 O at 2.48 Å, 8 La (4 at 3.33 and 4 at 3.97 Å) and 4 Sb at 3.59 Å", "La2": "1 O at 2.40 Å, 5 Sb (1 at 3.35 and 4 at 3.36 Å) and 4 La at 3.97 Å", "Sb": "9 La (1 at 3.35, 4 at 3.36 and 4 at 3.59 Å)", "O": "5 La (1 at 2.40 and 4 at 2.48 Å) [OLa₅ square pyramid]"}, "lowest_mixture_of_other_formulas": [{"formula": "La9Sb5O5", "space_group": "P4/n", "share_of_atoms": 0.792, "formation_energy_eV_per_atom": -2.494, "structure_is_from": "the Materials Project"}, {"formula": "La2Sb", "space_group": "I4/mmm", "share_of_atoms": 0.125, "formation_energy_eV_per_atom": -1.091, "structure_is_from": "the Materials Project"}, {"formula": "LaO", "space_group": "Fm-3m", "share_of_atoms": 0.083, "formation_energy_eV_per_atom": -3.13, "structure_is_from": "the Materials Project"}], "energy_above_that_mixture_meV_per_atom": 7}, "notes_on_the_results": {"notes": ["Through its 4 O, La1 shares edges with 4 La, and corners with 8 La (La–O–La 109 to 143°). Through its 1 O, La2 shares corners with 4 La (La–O–La 109°). That count leaves out Sb.", "The relaxed crystal is itself among the listed phases, one from Alexandria.", "No lower state came from starting with parallel spins."], "on_the_method": {"known_error": "On compounds with a large volume per atom in our tests, it missed measured formation enthalpies by 0.06 eV per atom and volumes by 1.7% on average. Its competing phases and elements may have used any of our builds. Put on one zero, their energies agreed within 0.13 meV per atom in nine of ten, but about one magnetic run in fifty ended in another state."}}, "run_times": {"relaxation_and_ground_state": ["The learned potential PET-MAD, first guess at the structure, which DFT may not use (8 atoms): 9 s on 4 vCPUs (AMD EPYC).", "r²SCAN+rVV10 single point, 5 runs (8 atoms): from 10 s (192 k-points, light settings) to 18 s (192 k-points, spin-polarised, light settings) on 4 vCPUs (AMD EPYC), summing to 77 s.", "r²SCAN+rVV10 relaxation (8 atoms, 192 k-points, 6 steps): 8 s on 16 vCPUs (AMD EPYC).", "r²SCAN+rVV10 single point with band energies (8 atoms, 216 k-points, bands at 121 k-points): 9 s on 16 vCPUs (AMD EPYC).", "r²SCAN+rVV10 single point with density of states (8 atoms, 108 k-points, 864-point k-mesh for the density of states): 16 s on 4 vCPUs (AMD EPYC).", "r²SCAN+rVV10+SOC single point with density of states (8 atoms, 108 k-points, 864-point k-mesh for the density of states): 22 s on 16 vCPUs (AMD EPYC).", "Together these used 17 vCPU-minutes."]}}